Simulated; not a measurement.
{"formula": "RbUBr6", "space_group": "R-3", "property": "magnetic ordering temperature, exchange couplings and magnons", "method": {"name": "r²SCAN+rVV10 fit to collinear orders' energies, with a classical Monte Carlo", "program": "The DFT code and UppASD 6.0.2", "known_error": "Our tests had too few crystals with such spins to give its error."}, "notes": ["These values belong to the calculated collinear order, which may well not be the real one, and another order would have others.", "The couplings are from the energies of collinear orders, with the relaxed crystal held. 17 runs were made, in cells of up to 32 atoms. The k-meshes have 12 to 24 points.", "The Curie–Weiss temperature is much rougher than an ordering temperature, and can have the wrong sign where couplings compete.", "With the same couplings, quantum spins S would have mean-field and Curie–Weiss temperatures (S + 1)/S times as large as these classical ones.", "The remaining notes are on the crystal's structure and ground state.", "A partly filled 5f shell has several states in r²SCAN, and a calculation can end in one that is up to 0.1 eV per atom above the lowest, with another gap and another ranking of the magnetic orders. An order of the 5f electrons can distort a crystal far more here than it really does: in our tests it strained a cubic one by 3.5%.", "The ground state's moments on uranium are the spins alone, without the orbital moments that spin–orbit coupling brings. The real moments on uranium, and their order, may be quite different, or they may vanish.", "r²SCAN puts the filled 5f levels of uranium too high and the empty ones too low, so the real gap may be much wider than r²SCAN's, as it was by 1.5 to 2 eV in our tests of three dioxides.", "With spin–orbit coupling a gap in r²SCAN+rVV10 is usually too narrow, so it needn't be nearer the real one than the gap without.", "r²SCAN+rVV10 can choose the wrong magnetic order, or give one to a crystal that really has none."], "caution": "Some of these results are doubtful; see the notes after them.", "values": {"neel_temperature_K": null}, "structure": {"cell": {"a": 10.16, "c": 9.24}, "sites": [["Rb", "3a", 0, 0, 0], ["U", "3b", 0, 0, 0.5], ["Br", "18f", 0.0565, 0.2362, 0.6709]], "relaxed_in": "r²SCAN+rVV10", "starting_structure": "a calculated one from the Alexandria database"}, "ground_state": {"method": "r²SCAN+rVV10", "program": "dft", "energy_above_hull_meV_per_atom": 0, "magnetic_order": "antiferromagnetic"}, "notes_on_the_results": {"notes": ["Because of the f moments of U, none of the figures below is given as a value.", "They are fitted to E = −Σ J e·e over pairs of unit vectors, so a positive J favours parallel spins. There are 7 couplings, out to 9.2 Å, which take in those of longer bonds. The fit misses the energies by 0.00 meV per spin, where those energies span 0.59 meV per spin. The spins are U 1.0 μB, by the orders' net moments. Spin–orbit coupling is left out, and the functional describes the f moments of U badly, so what follows may be far from the truth.", "The chief couplings in meV, each with the first atom's number of such neighbours and how their spins lie: U–U −0.02 (6 at 6.63 Å, 33% opposed), −0.13 (6 at 8.51 Å, 67% opposed), −0.01 (2 at 9.24 Å, opposed).", "All of one atom's couplings add up to: U +0.24 meV. In such a sum each counts as positive where it favours this order. In the model, parallel spins lie 0.58 meV per spin above this order, with the structure held.", "Cooled in UppASD, the model ends in a spiral or canted state, 0.26 meV per spin below this order. That gain is 68.4% of the cooled state's energy. In that state the U–U pairs at 6.63 Å that are parallel in this order have a mean cosine of 0.00, and the U–U pairs at 8.51 Å that are parallel in this order have a mean cosine of −1.00.", "In a classical Monte Carlo (UppASD) the cooled state orders at 2.1 K, against 2.9 K in mean field. That state isn't the collinear order that was calculated. The order's stiffness depends on distant couplings, which stand in for all longer ones, so the Monte Carlo's figure is rough. The Curie–Weiss temperature is −3.5 K for these classical spins.", "The remaining notes are on the crystal's structure and ground state.", "The crystal's relaxation began in space group C2/m with 8 atoms in the primitive cell, and didn't keep that symmetry, though it ended within 0.03 Å of some that it had lacked."]}, "run_times": {"this_property": ["r²SCAN+rVV10 single point, 17 runs (spin-polarised): from 10 s (16 atoms, 24 k-points) to 51 s (32 atoms, 12 k-points) on 16 vCPUs, summing to 6.8 min.", "UppASD, classical Heisenberg Monte Carlo temperature scan with the model's ground state (2 spins and 14 couplings per cell, supercells of some thousands of spins): 19 s on 16 vCPUs (Intel Xeon).", "Together these used 1.9 vCPU-hours."]}}